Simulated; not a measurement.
{"formula": "SnNb3S6", "space_group": "P6_322", "property": "Seebeck coefficient against doping and temperature", "of": {"carriers": "electrons"}, "method": {"name": "Boltzmann equation at a constant relaxation time, on HSE06's bands with spin–orbit coupling, as our own script fitted them to its levels and r²SCAN's", "program": "The DFT code and BoltzTraP2 26.3.1", "known_error": "In our tests on five undoped semimetals at 300 K, it had the wrong sign in two, and missed the measured coefficients by 8 to 79 μV/K, while it gave another, Fe₂VAl, a false gap of about 1 eV. In later tests with the DFT code on ScAs and WSi₂, whose bands overlap by over 1 eV, it had the right signs, and missed their small coefficients by up to 7 μV/K. Our only test on a doped crystal whose bands overlap by over 0.1 eV in r²SCAN was Cu₃SbSe₄, which is really a semiconductor, and there it missed measured coefficients by up to 370 μV/K. Our checks add no k-points between the lines that a note describes, so a value can occasionally be off by several times what they show, above all where many bands cross near an edge, as in a supercell."}, "notes": ["Each mass is that of one parabolic band with as many electrons and the same conductivity or Seebeck coefficient. Those are of the electrons alone, and count the undoped crystal's own among them. The Seebeck mass is null where no such band was found.", "While one sign of carrier conducts, the coefficient depends on how the relaxation time changes with energy, and not on its length. The second set of values has scattering in proportion to the density of states, which in doped crystals missed measurements by more, nearly always falling short, and sometimes had the wrong sign. Among undoped semimetals it had the measured sign in CoSi, NbP, NbAs, TaAs and ScAs, but on r²SCAN's bands not in Fe₂VAl.", "Doping only moves the Fermi level in the static crystal's bands, which is crude at 10²¹ per cm³. Phonon drag and polarons are left out, and whether the crystal can be so doped or so heated isn't calculated."], "caution": "Some of these results are doubtful; see the notes after them.", "values": {"net_doping_per_cm3": [1e+18, 1e+19, 1e+20, 1e+21], "seebeck_coefficient_microvolt_per_K": {"300 K": [12, 12, 12, 15], "600 K": [23, 23, 24, 29], "900 K": [33, 33, 34, 42]}, "seebeck_coefficient_with_scattering_by_density_of_states_microvolt_per_K": {"300 K": [3, 3, 3, 6], "600 K": [4, 4, 4, 5], "900 K": [1, 1, 1, 1]}, "seebeck_coefficient_by_axis_microvolt_per_K": {"a": {"300 K": [11, 11, 12, 15], "600 K": [22, 23, 23, 29], "900 K": [32, 32, 33, 41]}, "c": {"300 K": [24, 24, 25, 34], "600 K": [47, 47, 49, 65], "900 K": [70, 70, 71, 89]}}, "conductivity_over_relaxation_time_1e18_per_ohm_m_s": {"300 K": [120, 120, 120, 100], "600 K": [120, 120, 120, 100], "900 K": [120, 120, 120, 100]}, "conductivity_over_relaxation_time_by_axis_1e18_per_ohm_m_s": {"a": {"300 K": [180, 180, 180, 150], "600 K": [180, 180, 170, 150], "900 K": [170, 170, 170, 150]}, "c": {"300 K": [8.1, 8.1, 7.9, 5.7], "600 K": [8.0, 8.0, 7.8, 5.6], "900 K": [7.9, 7.8, 7.6, 5.5]}}, "undoped_seebeck_coefficient_microvolt_per_K": {"300 K": 12, "600 K": 23, "900 K": 33}, "undoped_seebeck_coefficient_with_scattering_by_density_of_states_microvolt_per_K": {"300 K": 3, "600 K": 4, "900 K": 1}, "undoped_seebeck_coefficient_by_axis_microvolt_per_K": {"a": {"300 K": 11, "600 K": 22, "900 K": 32}, "c": {"300 K": 24, "600 K": 47, "900 K": 70}}, "undoped_conductivity_over_relaxation_time_1e18_per_ohm_m_s": {"300 K": 120, "600 K": 120, "900 K": 120}, "undoped_conductivity_over_relaxation_time_by_axis_1e18_per_ohm_m_s": {"a": {"300 K": 180, "600 K": 180, "900 K": 170}, "c": {"300 K": 8.1, "600 K": 8.0, "900 K": 7.9}}, "undoped_carriers_of_each_sign_per_cm3": {"300 K": 3e+21, "600 K": 3e+21, "900 K": 3e+21}, "fermi_level_above_the_conduction_band_bottom_eV": {"300 K": [0.79, 0.8, 0.8, 0.89], "600 K": [0.8, 0.8, 0.81, 0.89], "900 K": [0.81, 0.81, 0.82, 0.9]}, "conductivity_mass_in_electron_masses": {"300 K": [2.5, 2.5, 2.5, 2.9], "600 K": [2.5, 2.5, 2.5, 2.9], "900 K": [2.5, 2.5, 2.6, 2.9]}, "seebeck_mass_in_electron_masses": {"300 K": [null, null, null, null], "600 K": [null, null, null, null], "900 K": [null, null, null, null]}, "overlap_of_these_bands_eV": 1.74}, "structure": {"cell": {"a": 5.827, "c": 14.481}, "sites": [["Sn", "2c", "1/3", "2/3", 0.25], ["Nb", "2a", 0, 0, 0], ["Nb", "4f", "1/3", "2/3", 0.5012], ["S", "12i", -0.0003, 0.3325, 0.6072]], "relaxed_in": "r²SCAN", "starting_structure": "a calculated one from the Materials Project"}, "ground_state": {"method": "r²SCAN", "program": "dft", "energy_above_hull_meV_per_atom": 0, "magnetic_order": "none"}, "notes_on_the_results": {"notes": ["The bands are r²SCAN's, corrected by a fit to HSE06's own levels at 36 k-points. Near the edges the fit misses a point that is left out of it by about 2 meV, on average.", "The bands have an overlap of 1.74 eV. A narrow gap or an overlap can change much with the method, and these results with it. HSE06 was made self-consistent on a thin k-mesh, which can widen a narrow gap by about 0.05 eV.", "The sums count the calculated bands' states within 1.2 eV of the band edges, with BoltzTraP2's limit on the Fermi function's argument (fd._FD_XMAX) set to 60. For the second set, our script finds the mean squared velocity at each energy in bins of 0.005 meV, on up to eight randomly shifted k-meshes.", "BoltzTraP2 interpolated the bands from 1,053 k-points that symmetry leaves distinct, and misses further points in and around the overlap by about 1 meV. The crystal's lattice planes lie up to 14.5 Å apart, so each k-point near a band edge was put on a line of 12 across the zone, at right angles to those planes. As a check, the sums were repeated with lines of half as many, and with a Fourier series that is smoother from one line to the next, and on a coarser mesh of the interpolated bands, each time with other random shifts. That changes the given tables of Seebeck coefficients and conductivities by 1% or less, with a coefficient's size taken as at least 86 μV/K and at most 500.", "If the real crystal has a gap, even HSE06 may leave it too narrow or closed, since the structure was relaxed without one, which can move the bonds that set it.", "The undoped crystal's own electrons and holes change the coefficient by 10 μV/K or more up to 10²¹ per cm³ at 300 K, up to 10²¹ at 600 K and up to 10²¹ at 900 K, and the second set's often at heavier doping and lower temperature too. Those values, of which some even have their sign reversed, hang on the overlap, and on giving electrons and holes the same relaxation time.", "The undoped values hang on the overlap, and the coefficient above all on the assumption that electrons and holes have the same relaxation time.", "The values without an axis are for grains of all orientations side by side. It can conduct under 5% as well along c as it does at best, so the coefficient there is of little use, and a few carriers of the other sign can set it.", "No doping that was calculated gives the coefficient the carriers' own sign, so they have no power factor."]}, "run_times": {"this_property": ["r²SCAN+SOC single point with band energies, 10 runs (20 atoms, 147 k-points): from 32 s (bands at 6 k-points) to 1.8 min (bands at 72 k-points) on 16 vCPUs (AMD EPYC), summing to 11 min.", "Gaussian-process model of a hybrid's correction to the bands, 3 runs: 2 s each on 4 vCPUs (AMD EPYC), summing to 6 s.", "HSE06+SOC single point with band energies, 5 runs (20 atoms, 18 k-points, bands at 6 k-points, light settings): 3.7 to 4.1 min each on 32 vCPUs (AMD EPYC), summing to 20 min.", "r²SCAN+SOC single point with band energies, 8 runs (20 atoms, 147 k-points, bands at 80 k-points): 1.7 to 5.8 min each on 16 vCPUs (Intel Xeon), summing to 25 min.", "BoltzTraP2, band interpolation and Boltzmann transport, 4 runs (20 atoms, 36 bands): from 50 s to 1.8 min (both of those: 1,053 irreducible k-points) on 4 vCPUs (AMD EPYC), summing to 5.7 min.", "Together these used 21 vCPU-hours."]}}